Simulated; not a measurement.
{"formula": "C9H10CuN6O", "space_group": "P-1", "property": "relaxed structure and formation energy", "method": {"name": "r²SCAN+rVV10", "program": "dft", "known_error": "On molecular and organic crystals with hydrogen in our tests, none with a Hubbard U, it put 14 formation energies 0.1 eV per atom below their measured enthalpies, and made volumes 5% too small, on average. Its competing phases and elements may have used any of our builds. Put on one zero, their energies agreed within 0.13 meV per atom in nine of ten, but about one magnetic run in fifty ended in another state."}, "notes": ["The hull is built from a list of measured and predicted phases of these elements, in the same method. Most of those were relaxed by a learned potential and then loosely by DFT, which in a few left the potential's cell as it was.", "In our tests the cohesive energies of 22 transition metals missed by 0.4 eV per atom on average, and a compound carries its elements' errors in proportion.", "The formation energy leaves out zero-point energy, which matters with so much hydrogen.", "The cohesive energy is relative to free atoms, and not to free molecules.", "An organic compound can lie far above the hull and still keep, since its bonds change only over high barriers.", "The groups are judged by their atoms' distances, and leave out bonds to metals.", "A label such as C1 counts that element's sites, in the structure's order.", "The formation energy is relative to fcc Cu, graphite, O₂ molecules, N₂ molecules and H₂ molecules.", "Our list of phases has no other structure of this formula, so none was compared.", "r²SCAN makes azides too stable beside N₂. In our tests without dispersion, 11 metal azides all came out below their measured formation enthalpies (Gray and Waddington, 1956, Proc. R. Soc. Lond. A 235, 106), by 0.5 to 1.1 eV for each N₃ group. So an azide can seem stable though the real one would release energy by giving off N₂.", "r²SCAN binds monovalent Cu in oxides too weakly against divalent Cu and the metal, by about 0.1 eV for each Cu atom in our test against measurement. So it makes Cu₂O unstable against CuO and Cu, though the real one is stable.", "Without a U, the gap in r²SCAN+rVV10 of a compound with moments on an open d shell can be several times too narrow.", "r²SCAN+rVV10 can choose the wrong magnetic order, or give one to a crystal that really has none."], "caution": "Some of these results are doubtful; see the notes after them.", "structure": {"cell": {"a": 7.058, "b": 8.732, "c": 9.684, "alpha": 65.44, "beta": 70.66, "gamma": 80.3}, "sites": [["Cu", "2i", 0.1687, 0.0652, 0.0315], ["C", "2i", 0.0193, 0.5941, 0.7515], ["C", "2i", 0.0797, 0.3084, 0.1473], ["C", "2i", 0.306, 0.9662, 0.4182], ["C", "2i", 0.3383, 0.8318, 0.3709], ["C", "2i", 0.4239, 0.8957, 0.8099], ["C", "2i", 0.4219, 0.5466, 0.2566], ["C", "2i", 0.427, 0.1043, 0.3266], ["C", "2i", 0.4612, 0.2983, 0.8228], ["C", "2i", 0.4911, 0.8387, 0.2341], ["O", "2i", 0.014, 0.1629, 0.1876], ["N", "2i", 0.0485, 0.8457, 0.1323], ["N", "2i", 0.0456, 0.2093, 0.7296], ["N", "2i", 0.1373, 0.27, 0.5982], ["N", "2i", 0.2352, 0.378, 0.0217], ["N", "2i", 0.3073, 0.2698, 0.9478], ["N", "2i", 0.3927, 0.0248, 0.855], ["H", "2i", 0.0291, 0.352, 0.3562], ["H", "2i", 0.0215, 0.5372, 0.1851], ["H", "2i", 0.1816, 0.6033, 0.7172], ["H", "2i", 0.1897, 0.9623, 0.5261], ["H", "2i", 0.2471, 0.7221, 0.4388], ["H", "2i", 0.2619, 0.5746, 0.2979], ["H", "2i", 0.3259, 0.7905, 0.8858], ["H", "2i", 0.4059, 0.2102, 0.3611], ["H", "2i", 0.4663, 0.4594, 0.3618], ["H", "2i", 0.4473, 0.4846, 0.1746]], "relaxed_in": "r²SCAN+rVV10", "before_relaxation": {"source": "a measured one from the Crystallography Open Database", "space_group": "P-1", "cell": {"a": 7.589, "b": 8.955, "c": 9.693, "alpha": 66.53, "beta": 69.46, "gamma": 81.47}, "sites": [["Cu", "2i", 0.1573, 0.0634, 0.0412], ["C", "2i", 0.0264, 0.5944, 0.7465], ["C", "2i", 0.073, 0.3063, 0.1557], ["C", "2i", 0.315, 0.9815, 0.3992], ["C", "2i", 0.3447, 0.8504, 0.3488], ["C", "2i", 0.4089, 0.8952, 0.8169], ["C", "2i", 0.4252, 0.5681, 0.2321], ["C", "2i", 0.4404, 0.1095, 0.3148], ["C", "2i", 0.4533, 0.2847, 0.8407], ["C", "2i", 0.4988, 0.8504, 0.2187], ["O", "2i", 0.0062, 0.1643, 0.1948], ["N", "2i", 0.0352, 0.8502, 0.1358], ["N", "2i", 0.0605, 0.2073, 0.725], ["N", "2i", 0.152, 0.2683, 0.5959], ["N", "2i", 0.2281, 0.3706, 0.0337], ["N", "2i", 0.2989, 0.261, 0.9598], ["N", "2i", 0.3794, 0.0209, 0.865], ["H", "2i", 0.0062, 0.3643, 0.3517], ["H", "2i", 0.0119, 0.5194, 0.1933], ["H", "2i", 0.1627, 0.6019, 0.7202], ["H", "2i", 0.2112, 0.9825, 0.4891], ["H", "2i", 0.2596, 0.7619, 0.4036], ["H", "2i", 0.2927, 0.6022, 0.2516], ["H", "2i", 0.3242, 0.8065, 0.8746], ["H", "2i", 0.4239, 0.1997, 0.3465], ["H", "2i", 0.4444, 0.4962, 0.3328], ["H", "2i", 0.4589, 0.5099, 0.1594]]}}, "values": {"formation_energy_eV_per_atom": -0.012, "energy_above_hull_meV_per_atom": 276, "cohesive_energy_eV_per_atom": 4.77, "band_gap_eV": 1.53, "gap_is_direct": false, "least_direct_gap_eV": 1.75, "density_g_per_cm3": 1.83, "volume_Å3_per_atom": 9.48, "magnetic_order": "ferromagnetic", "kind_of_order_is_decided_in_this_method": false, "net_moment_μB_per_formula_unit": 1.0, "covalent_groups_of_non_metals_per_formula_unit": {"C9H10N3O": 1, "N3": 1}, "dimensions_of_bonding": 0, "is_polar": false, "nearest_neighbours_Å": {"C–H": 1.08, "N–N": 1.15, "C–O": 1.28, "C–N": 1.3, "Cu–N": 1.92}, "neighbours": {"Cu": "4 N (3 at 1.92 to 2.02 and 1 at 2.38 Å) and 1 O at 1.97 Å [distorted CuN₄O square pyramid; 2 more N at 2.77 to 2.81 Å]", "C1 and C6": "3 H at 1.09 to 1.10 Å and 1 C at 1.48 to 1.49 Å", "C2": "1 O at 1.28 Å, 1 N at 1.33 Å and 1 C at 1.49 Å", "C3, C4 and C7": "1 H at 1.08 to 1.09 Å and 2 C at 1.39 Å (C–C–C 119°)", "C5": "1 H at 1.09 Å, 1 N at 1.33 Å and 1 C at 1.39 Å (N–C–C 122°)", "C8 and C9": "1 N at 1.30 to 1.36 Å and 2 C at 1.39 to 1.48 Å", "O": "1 C at 1.28 Å and 1 Cu at 1.97 Å (C–O–Cu 110°)", "N1": "1 N at 1.20 Å and 2 Cu at 1.95 and 2.38 Å", "N2": "2 N at 1.15 and 1.20 Å (176° apart)", "N3": "1 N at 1.15 Å", "N4": "1 C at 1.33 Å and 1 N at 1.35 Å (C–N–N 108°)", "N5": "1 C at 1.30 Å, 1 N at 1.35 Å (C–N–N 124°) and 1 Cu at 1.92 Å", "N6": "2 C at 1.33 and 1.36 Å (120° apart) and 1 Cu at 2.02 Å", "H1, H2, H3, H4, H5, H6, H7, H8, H9 and H10": "1 C at 1.08 to 1.10 Å"}, "shortest_distances_of_other_pairs_Å": {"Cu–Cu": 3.13}, "lowest_mixture_of_other_formulas": [{"formula": "C3H6N6", "space_group": "P2_1/c", "share_of_atoms": 0.37, "formation_energy_eV_per_atom": -0.23}, {"formula": "C", "share_of_atoms": 0.241}, {"formula": "NH4CH2O2N", "space_group": "Ibam", "share_of_atoms": 0.204, "formation_energy_eV_per_atom": -0.731, "structure_is_from": "the Materials Project"}, {"formula": "NH3", "space_group": "P2_13", "share_of_atoms": 0.148, "formation_energy_eV_per_atom": -0.365, "structure_is_from": "the Materials Project"}, {"formula": "Cu", "share_of_atoms": 0.037}], "energy_above_that_mixture_meV_per_atom": 276}, "measured": ["Measured at 150 K: a = 7.589 Å, b = 8.955 Å, c = 9.693 Å, α = 66.53°, β = 69.46° and γ = 81.47° (Datta et al., Acta Crystallographica E, 2010; COD 2227918). The relaxed volume is 9.5% smaller. In the measured cell, the relaxed fractional coordinates put every atom but H within 0.24 Å of its measured place, and every H within 0.42 Å. A measured place of H is often rough, above all where it was found with X-rays, which hardly see H and put it too near the atom that it is bonded to."], "notes_on_the_results": {"notes": ["DFT reaches this structure both by itself and after a learned potential has taken the relaxation's first steps. No distortion of lower symmetry was looked for, except any that an order of spins or orbitals brings, so the crystal may be unstable against one.", "The lowest orders that were compared lie within 1 meV per magnetic atom of each other, so in this method the crystal would order only below about 10 K, if at all, unless other pairs of spins couple more strongly.", "Its volume ends 10% smaller and its cell's a ends 7% shorter than in the measured structure from which it began. The calculation leaves out thermal and zero-point expansion.", "Through its 1 O and 4 N, Cu shares an edge with 1 Cu. That count leaves out C.", "The strongest bonds, judged by their lengths, form separate Cu₂C₁₈O₂N₁₂H₂₀ groups, and the shortest contact between those is H–H at 2.23 Å. Between atoms other than H it is C–N at 3.21 Å.", "The magnetic order is undecided, since the lowest states are too close to rank with confidence.", "The band gap runs from the top of the valence bands at Γ in the majority spin to the bottom of the conduction bands at the zone-boundary point k = (0, 0, 0.5) in the other. The least direct gap within one spin lies at a point near k = (−0.19, 0.14, 0.33). Here k is in the reciprocal axes of the conventional cell."]}, "run_times": {"relaxation_and_ground_state": ["The learned potential PET-MAD, first guess at the structure, which DFT may not use (54 atoms): 29 s on 4 vCPUs (Intel Xeon).", "r²SCAN+rVV10 single point, 32 runs: from 7 s (54 atoms, 12 k-points, light settings) to 56 s (54 atoms, 72 k-points, spin-polarised, light settings) on 16 vCPUs, summing to 10 min.", "r²SCAN+rVV10 relaxation, 10 runs (spin-polarised): from 10 s (54 atoms, 12 k-points, 2 steps) to 1.8 min (108 atoms, 12 k-points, 17 steps) on 16 vCPUs, summing to 8.3 min.", "r²SCAN+rVV10 single point with band energies, 2 runs (54 atoms, 96 k-points, spin-polarised): 83 s (bands at 59 k-points) and 2.2 min (bands at 85 k-points) on 16 vCPUs.", "Together these used 6.0 vCPU-hours."]}}